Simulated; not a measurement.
{"property": "adsorption energy", "adsorbate": "Sb(SiMe3)3", "adsorbate_name": "tris(trimethylsilyl)antimony", "adsorbate_formula": "C9H27SbSi3", "surface": "bare Cu(111)", "series": ["Adsorption of compounds of Sb on bare Cu(111), changing the ligands", "Adsorption of Sb(SiMe3)3 on the metals, nitrides and oxides that meet in selective deposition, changing the surface"], "definition": "The energy of the slab with one adsorbate, less those of the relaxed clean slab and the free adsorbate, so that a negative one means binding. It has no zero-point, thermal or spin–orbit term.", "method": "Plane-wave PAW DFT, with a dipole correction and Gaussian smearing of 0.2 eV, extrapolated to none. r²SCAN+rVV10 relaxed the slabs at a cutoff of 570 eV with a shifted 2×2 mesh, and their energies are single points with a shifted 3×3 mesh. rev-vdW-DF2 and vdW-DF2 each relaxed the lowest structure and its references again, with no search of its own (so a looser form may be lower in it) and with the slab scaled to its own lattice, at 510 eV (570 for vdW-DF2). The free adsorbate is in a box, at Γ with 0.01 eV of smearing, relaxed from a conformer that the learned potential OrbMol chose. The DFT code's cutoffs are the middle of a smooth edge, and its single points have its search for lower electronic states. The slab's runs have no spin.", "slab": "The slab was cut from the bulk crystal, with 4 atomic layers. The lowest 2 are held at the bulk's places. Its pattern was then repeated in a wider cell. Its cell has 108 Cu, and one adsorbate on one side, which is 0.67 per nm².", "search": "The learned potential PET-MAD with D3 and another learned potential proposed poses from 240 starts and 48 further moves. DFT took a few steps in 10 trials, and went on to relax 4. The search was for the whole molecule, and didn't look for its reactions, whose products may lie much lower. Starts were put in contact, so a barrier may lie between the gas and a structure here.", "known_errors": "Against 16 measured energies of NH₃ and small organic molecules on Cu, Ag, Au and Pt, r²SCAN+rVV10 failed our check. It missed them by 0.22 eV on average (31% of their mean), always binding too strongly, and changes between like cases by 0.22 eV (42%). The other methods' errors in the energies were 11% in rev-vdW-DF2, 34% in vdW-DF2 and 55% in RPBE (4 cases). None of those adsorbates had Sb or Si. Against the RPA on its own structures, on Cu, Ru, Mo and TiN, r²SCAN+rVV10 bound molecules more strongly by 0.42 eV on average (44%, in 38 cases), and atoms and radicals by 0.45 eV (12%, in 17). rev-vdW-DF2 did so by 21% and 13%. In 70 random cases, two searches that were at least as thorough as this one differed by over 0.05 eV in five (by up to 1.2 eV, or about 50%), and in a sixth only one of them found a minimum with the molecule whole. So a lower structure is missed in a few per cent or more. In 25 cases, 1.3 to 2 times the area moved the energy by 0.02 eV on average (1%), and 0.19 at most. On ten metallic faces two more held layers moved CO's and O's energies by 0.06 eV on average (2%), and by 0.13 at most.", "adsorption_energy_eV": {"r²SCAN+rVV10": -2.16, "rev-vdW-DF2": -1.73, "vdW-DF2": -1.23}, "agreement": "The 3 functionals agree on the sign. They span 0.93 eV, or 43% of r²SCAN+rVV10's value.", "log10_of_the_desorption_rate_per_s": {"about": "Only an estimate, which takes the binding energy for the barrier. Its prefactor of 1e16 per second is assumed, and could be off by two or three powers of ten. Each 0.1 eV of error in the energy is about another, and r²SCAN+rVV10 mostly binds too strongly, so the true rate is probably higher, and may lie outside the range. A reaction may come first.", "150 °C": {"r²SCAN+rVV10": -10, "range_over_the_functionals": [-10, 1]}, "300 °C": {"r²SCAN+rVV10": -3, "range_over_the_functionals": [-3, 5]}}, "in_r²SCAN+rVV10": {"geometry": {"about": "A bond here is a distance within 0.4 Å of the sum of two covalent radii, or 0.3 Å with H.", "binding": "Its Sb is bonded to 3 Cu of the surface, in a hollow with an atom of the next layer beneath it.", "bonds_to_the_surface": {"adsorbate Sb (which had bonds to 3 Si) to surface Cu": {"ang": [2.85, 2.85, 2.85], "bond_index_ICOBI": [0.13, 0.13, 0.13]}}, "height_of_its_lowest_Sb_over_the_outermost_Cu_ang": 2.52, "its_most_changed_bonds_free_and_adsorbed_ang": {"Sb–Si": [[2.577, 2.635], [2.577, 2.633], [2.577, 2.633]], "Si–C": [[1.877, 1.867], [1.876, 1.866], [1.876, 1.867], [1.877, 1.868]]}, "angles_free_and_adsorbed_deg": {"at its bonded Sb": [[97.8, 97.8, 97.8], [98.1, 98.2, 98.2]]}, "largest_move_in_the_slab_but_for_H_ang": {"Cu": 0.07}, "shortest_distance_to_its_periodic_images_ang": 5.5}, "parts_of_the_energy_eV": {"straining_the_slab": 0.04, "straining_the_adsorbate": 0.22, "between_its_periodic_images_without_the_slab": -0.02, "joining_the_two_in_those_shapes": -2.4}, "rVV10's_term_within_the_whole_eV": -1.09, "bader_charges_e": {"net_on_the_adsorbate's_atoms": 0.26, "at_its_closest_bonds_before_and_after": {"adsorbate Sb (which had bonds to 3 Si)": [-0.41, -0.38], "surface Cu": [-0.03, -0.02]}}, "dipole_of_the_free_adsorbate_debye": 1.4, "work_function_clean_and_covered_eV": [4.94, 3.48], "d_band_centre_of_the_clean_site_from_the_fermi_level_eV": {"Cu": -2.6}, "other_relaxed_structures": [{"binding": "Its Sb is bonded to 3 Cu of the surface, in a hollow with an atom of the next layer beneath it.", "closest_bonds": ["adsorbate Sb (which had bonds to 3 Si) to surface Cu, 2.85 Å", "adsorbate Sb (which had bonds to 3 Si) to surface Cu, 2.87 Å"], "energy_from_the_same_zero_eV": -2.13}, {"binding": "Its Sb is bonded to 3 Cu of the surface, in a hollow with no atom of the next layer beneath it.", "closest_bonds": ["adsorbate Sb (which had bonds to 3 Si) to surface Cu, 2.85 Å", "adsorbate Sb (which had bonds to 3 Si) to surface Cu, 2.87 Å"], "energy_from_the_same_zero_eV": -2.11}], "structure": {"about": "In Å, from the slab's nearest atom, with z along the outward normal.", "cell_ang": [[13.081, 0.0, 0.0], [-6.541, 11.329, 0.0], [0.0, 0.0, 30.0]], "adsorbate": ["Sb 3.64 -1.26 2.54", "C 0.66 -3.03 3.67", "Si 1.34 -1.29 3.82", "C 0.15 -0.03 3.14", "C 1.58 -0.86 5.64", "H 0.58 -3.34 2.63", "H -0.34 -3.06 4.11", "H 1.29 -3.76 4.19", "H 0.63 0.93 2.91", "H -0.63 0.16 3.89", "H -0.34 -0.39 2.24", "H 1.86 0.19 5.76", "H 2.31 -1.48 6.15", "H 0.61 -1.00 6.12", "C 4.32 -4.90 3.15", "Si 4.82 -3.23 3.82", "C 4.33 -3.24 5.64", "C 6.66 -2.95 3.67", "H 4.55 -5.67 3.90", "H 3.25 -4.96 2.91", "H 4.88 -5.15 2.25", "H 4.50 -2.29 6.15", "H 3.29 -3.52 5.77", "H 4.94 -4.00 6.13", "H 7.20 -3.80 4.10", "H 6.97 -2.87 2.62", "H 6.98 -2.04 4.18", "C 6.46 1.14 3.15", "Si 4.76 0.75 3.83", "C 3.60 2.21 3.67", "C 5.01 0.33 5.64", "H 6.40 1.77 2.25", "H 7.02 1.71 3.90", "H 7.04 0.25 2.90", "H 4.07 3.10 4.10", "H 3.38 2.43 2.62", "H 2.66 2.04 4.19", "H 5.37 1.24 6.13", "H 5.78 -0.43 5.77", "H 4.11 0.01 6.16"], "nearest_atoms_of_the_slab": ["Cu 0.00 0.00 0.00", "Cu 4.37 -5.04 0.00", "Cu 6.55 1.26 0.00", "Cu 4.37 2.53 0.01", "Cu 6.56 -3.78 0.01", "Cu 0.00 -2.53 0.01", "Cu 4.37 0.00 0.09", "Cu 2.19 -1.26 0.09", "Cu 4.37 -2.52 0.09", "Cu -2.18 -1.26 0.01", "Cu 6.55 -6.30 0.01", "Cu 6.55 3.78 0.01", "Cu 6.57 -1.26 0.01", "Cu 2.17 -3.79 0.01", "Cu 2.18 1.28 0.01", "Cu 8.73 -2.52 0.02", "Cu 2.19 3.78 0.02", "Cu 0.00 -5.04 0.02", "Cu 8.73 2.52 0.01", "Cu -2.18 1.26 0.01", "Cu 4.37 -7.56 0.01", "Cu 8.73 0.00 0.01", "Cu 0.00 2.52 0.01", "Cu 2.18 -6.30 0.01", "Cu 4.37 5.03 0.02", "Cu 8.73 -5.04 0.02", "Cu -2.17 -3.78 0.02"]}}, "as_the_other_functionals_relaxed_it": {"rev-vdW-DF2": {"lattice_longer_by_percent": 1.3, "bond_from_its_Sb_to_Cu_ang": 2.92}, "vdW-DF2": {"lattice_longer_by_percent": 5.4, "binding": "Its Sb is bonded to 1 Cu of the surface.", "bond_from_its_Sb_to_Cu_ang": 2.83}}, "orbital_levels_from_the_vacuum_eV": {"about": "An empty level within 1.2 eV of the vacuum is left out.", "r²SCAN+rVV10": {"free_adsorbate": {"highest_filled": -5.23}}}, "runs_below": "They are those on the slab with its adsorbate, and any that ran out of memory. The references' had like inputs, and are left out with their warnings. The first steps were stopped after six on purpose, which the DFT code can call a failure.", "run_times": ["relaxations with a learned potential, and not DFT (148 atoms): 36 s on one shared H100.", "search for poses with the learned potential PET-MAD-S 1.6.0 and D3 (148 atoms): 2,427 s on 16 vCPUs (AMD EPYC).", "r²SCAN+rVV10 first steps from several poses in the DFT code, 3 runs (148 atoms): 1,762 to 3,915 s each on 8 vCPUs (AMD EPYC).", "r²SCAN+rVV10 relaxation, 3 runs (148 atoms): 234 to 1,246 s each on 8 vCPUs (AMD EPYC).", "r²SCAN+rVV10 single point, 3 runs (148 atoms): 575 to 1,842 s each on 16 vCPUs (AMD EPYC, Intel Xeon).", "rev-vdW-DF2 relaxation (148 atoms): 575 s on 8 vCPUs (AMD EPYC).", "rev-vdW-DF2 single point (148 atoms): 115 s on 32 vCPUs (AMD EPYC).", "run in the DFT code that needed more memory: 195 s on 8 vCPUs (AMD EPYC).", "vdW-DF2 relaxation (148 atoms): 1,000 s on 16 vCPUs (AMD EPYC).", "vdW-DF2 single point (148 atoms): 168 s on 32 vCPUs (AMD EPYC)."]}